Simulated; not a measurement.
{"formula": "TbPt2In", "space_group": "P6_3/mmc", "property": "Bader charges", "method": {"name": "r²SCAN, with Bader's analysis of the density", "program": "our DFT code", "known_error": "In our tests on ten compounds of lanthanides with 4f in the core, our DFT code's charge on the lanthanide was 0.03 to 0.08 e higher than VASP's, and no other element's differed by more."}, "notes": ["A Bader charge is not an oxidation state: in a salt it's usually smaller, and in an alloy it also counts how the atoms share the space.", "Our own script averages the atoms' charges, and gives any maximum of the density on a bond between two like atoms of a non-metal or metalloid to those atoms.", "Electrons between the atoms, as in an electride, count as an atom's unless the density has a maximum there.", "The values leave out spin–orbit coupling.", "The remaining notes are on the crystal's structure and ground state.", "Tb is calculated as trivalent, with its 4f electrons held in the core, so their moment and levels are left out. Its PAW file is pslibrary's, regenerated with an added f projector that was set by agreement with VASP.", "The ground state's values with spin–orbit coupling are our DFT code's without it, plus the changes that VASP finds in r²SCAN, since our DFT code can't add it with our PAW files that hold 4f electrons in the core."], "caution": "The crystal's structure or ground state is in some doubt; see the notes after the results.", "structure": {"cell": {"a": 4.548, "c": 9.028}, "sites": [["Tb", "2c", "1/3", "2/3", 0.25], ["Pt", "4f", "1/3", "2/3", 0.5911], ["In", "2a", 0, 0, 0]], "relaxed_in": "r²SCAN", "starting_structure": "a calculated one from the Materials Project"}, "values": {"mean_charges_e": {"Tb": 1.71, "Pt": -1.17, "In": 0.64}, "mean_basin_volumes_Å3": {"Tb": 16.1, "Pt": 23.4, "In": 17.9}}, "ground_state": {"method": "r²SCAN", "program": "our DFT code", "energy_above_hull_meV_per_atom": 0, "magnetic_order_without_4f_moments": "none"}, "notes_on_the_results": {"notes": ["The remaining notes are on the crystal's structure and ground state.", "Learned potentials relaxed some other structures of this formula and put them higher, and DFT didn't calculate them, so one may still be lower."]}, "run_times": {"this_property": ["Our DFT code, r²SCAN single point with Bader charges (8 atoms, 726 k-points): 21 s on 4 vCPUs (AMD EPYC)."]}}